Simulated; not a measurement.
{"material": "Na(110) on NiSi(111) (MnP structure)", "family": "metal films on silicides and a germanide", "design": {"metal": "Na(110)", "substrate": "NiSi(111)"}, "interface": "Na(110) on NiSi(111) (MnP structure)", "metal_structure": "bcc", "model": "A clean film on a clean face, at 0 K. It is strained to a common cell with at least six of its atoms to a layer, and never to a smaller one or a multiple of that, even where the two lattices match, so it usually meets the face at many different sites. The work of adhesion is the work to part them, or twice the metal's surface energy if that is less. The contact angle follows from it by the Young–Dupré equation.", "method": "r²SCAN+rVV10 with PAW at 450 eV, in the DFT code. The learned potential PET-MAD searched for the face's reconstruction and the film's placing, and DFT relaxed the lowest that it found, with the ceramic's lower half held and the film's outer layers rigid. There is no dipole correction. Each material's crystal and surface energy, and an insulator's band edges, were calculated once beforehand, and aren't among this design's timed runs.", "check_against_measurements": {"summary": "No measurement of wetting was found for these crystals, so the values are unchecked. On insulating oxides and halides, the same method's changes were 0.73 J/m² off, against 0.84 for predicting none.", "properties": {}}, "caution": "Some of these results are doubtful; see the notes after them.", "work_of_adhesion_J_per_m2": 0.53, "work_to_part_J_per_m2": 1.47, "work_to_part_before_sides_relax_J_per_m2": 1.53, "work_to_part_by_PET_MAD_J_per_m2": 1.27, "given_back_as_sides_relax_J_per_m2": {"film": 0.03, "ceramic": 0.03}, "contact_angle_degrees": 0, "metal_surface_energy_J_per_m2": 0.26, "ceramic_surface_energy_mean_of_both_faces_J_per_m2": 2.08, "first_layer_above_highest_ceramic_atom_angstrom": 1.97, "first_layer_to_nearest_ceramic_atom": {"Na–Ni": {"least_angstrom": 2.71, "mean_angstrom": 2.85, "film_atoms": 6, "film_atoms_near_the_least": 6, "near_means_within_angstrom": 0.35}, "Na–Si": {"least_angstrom": 2.91, "mean_angstrom": 3.06, "film_atoms": 6, "film_atoms_near_the_least": 6, "near_means_within_angstrom": 0.35}}, "in_the_top_angstrom_of_a_cell_of_the_bare_face": "3 Ni and 4 Si", "area_angstrom2": 75.8, "film_principal_strains": [0.0475, -0.0375], "angle_as_laid_between_film_shortest_in_plane_bond_and_face_shortest_repeat_degrees": 17.2, "k_mesh": [4, 3, 1], "crystals": ["NiSi is indexed in Pnma, with a = 5.106 Å, b = 3.337 Å, c = 5.549 Å, as DFT relaxed it. It started from the Crystallography Open Database's entry 2300558, which PET-MAD relaxed first."], "structure_relaxed_by_PET_MAD": {"cell_angstrom": [[4.275, 6.212, 0.0], [-7.925, 6.212, 0.0], [0.0, 0.0, 30.979]], "elements": ["Ni", "Ni", "Si", "Si", "Ni", "Ni", "Si", "Si", "Si", "Si", "Ni", "Ni", "Si", "Si", "Ni", "Ni", "Ni", "Ni", "Si", "Si", "Ni", "Ni", "Si", "Si", "Si", "Si", "Ni", "Ni", "Si", "Si", "Ni", "Ni", "Ni", "Ni", "Si", "Si", "Ni", "Ni", "Si", "Si", "Si", "Si", "Ni", "Ni", "Si", "Si", "Ni", "Ni", "Ni", "Ni", "Si", "Si", "Ni", "Ni", "Si", "Si", "Si", "Si", "Ni", "Ni", "Si", "Si", "Ni", "Ni", "Na", "Na", "Na", "Na", "Na", "Na", "Na", "Na", "Na", "Na", "Na", "Na", "Na", "Na", "Na", "Na", "Na", "Na", "Na", "Na", "Na", "Na", "Na", "Na"], "positions_angstrom": [[-5.387, 9.646, 5.5], [-3.562, 3.434, 5.5], [0.375, 2.966, 5.784], [-1.45, 9.179, 5.784], [-1.313, 4.543, 6.157], [-3.138, 10.755, 6.157], [0.251, 6.2, 6.136], [-5.849, 6.2, 6.136], [2.616, 5.547, 6.048], [-3.484, 5.547, 6.048], [-0.099, 0.843, 6.418], [-1.924, 7.055, 6.418], [-3.733, 8.477, 6.472], [-1.908, 2.265, 6.472], [-5.943, 8.16, 7.347], [0.157, 8.16, 7.347], [1.037, 4.431, 7.529], [-5.063, 4.431, 7.529], [-3.025, 10.318, 8.31], [-1.2, 4.106, 8.31], [3.174, 5.622, 8.47], [-2.926, 5.622, 8.47], [0.301, 1.17, 8.656], [-1.525, 7.382, 8.656], [-5.173, 6.4, 8.691], [0.927, 6.4, 8.691], [-3.765, 8.162, 8.837], [-1.939, 1.95, 8.837], [-5.483, 9.692, 9.061], [-3.658, 3.48, 9.061], [0.202, 3.158, 9.784], [-1.623, 9.371, 9.784], [-0.779, 5.638, 10.063], [-6.875, 5.639, 10.055], [3.09, 5.319, 10.771], [-3.002, 5.332, 10.797], [-4.727, 6.862, 11.008], [1.372, 6.853, 10.97], [-3.315, 8.612, 11.157], [-1.497, 2.399, 11.153], [0.967, 1.429, 11.147], [-0.867, 7.633, 11.192], [-5.563, 9.394, 11.37], [-3.743, 3.175, 11.387], [0.625, 4.687, 11.541], [-5.455, 4.704, 11.512], [-3.422, 10.592, 12.305], [-1.607, 4.352, 12.342], [-2.528, 6.864, 12.531], [-0.68, 0.641, 12.47], [-4.729, 6.536, 13.387], [1.338, 6.535, 13.262], [-6.496, 7.965, 13.408], [-0.441, 7.965, 13.498], [-4.973, 9.518, 13.844], [-3.138, 3.24, 13.863], [-2.632, 8.857, 13.691], [-0.782, 2.556, 13.698], [0.739, 4.264, 13.754], [-5.341, 4.266, 13.689], [-0.983, 5.835, 14.075], [-7.066, 5.829, 14.064], [2.954, 5.427, 14.327], [-3.128, 5.345, 14.38], [-1.261, 3.916, 16.342], [1.155, 6.871, 16.156], [-2.664, 7.354, 16.282], [-6.451, 7.971, 16.215], [-4.813, 4.212, 16.449], [-3.936, 10.757, 16.676], [-0.859, 1.119, 19.415], [1.294, 4.178, 19.42], [-2.104, 5.23, 19.594], [-5.504, 6.153, 19.533], [0.075, 8.306, 19.534], [-3.296, 9.153, 19.675], [-1.49, 3.071, 22.502], [0.647, 6.177, 22.502], [-2.707, 7.212, 22.502], [-6.061, 8.248, 22.502], [-4.844, 4.106, 22.502], [-3.924, 11.354, 22.502], [-0.882, 1.0, 25.479], [1.256, 4.106, 25.479], [-2.099, 5.142, 25.479], [-5.453, 6.177, 25.479], [0.039, 8.248, 25.479], [-3.316, 9.283, 25.479]]}, "structure_relaxed_by_DFT": {"cell_angstrom": [[4.275, 6.212, 0.0], [-7.925, 6.212, 0.0], [0.0, 0.0, 30.979]], "elements": ["Ni", "Ni", "Si", "Si", "Ni", "Ni", "Si", "Si", "Si", "Si", "Ni", "Ni", "Si", "Si", "Ni", "Ni", "Ni", "Ni", "Si", "Si", "Ni", "Ni", "Si", "Si", "Si", "Si", "Ni", "Ni", "Si", "Si", "Ni", "Ni", "Ni", "Ni", "Si", "Si", "Ni", "Ni", "Si", "Si", "Si", "Si", "Ni", "Ni", "Si", "Si", "Ni", "Ni", "Ni", "Ni", "Si", "Si", "Ni", "Ni", "Si", "Si", "Si", "Si", "Ni", "Ni", "Si", "Si", "Ni", "Ni", "Na", "Na", "Na", "Na", "Na", "Na", "Na", "Na", "Na", "Na", "Na", "Na", "Na", "Na", "Na", "Na", "Na", "Na", "Na", "Na", "Na", "Na", "Na", "Na"], "positions_angstrom": [[-5.387, 9.646, 5.5], [-3.562, 3.434, 5.5], [0.375, 2.966, 5.784], [-1.45, 9.179, 5.784], [-1.313, 4.543, 6.157], [-3.138, 10.755, 6.157], [0.251, 6.2, 6.136], [-5.849, 6.2, 6.136], [2.616, 5.547, 6.048], [-3.484, 5.547, 6.048], [-0.099, 0.843, 6.418], [-1.924, 7.055, 6.418], [-3.733, 8.477, 6.472], [-1.908, 2.265, 6.472], [-5.943, 8.16, 7.347], [0.157, 8.16, 7.347], [1.037, 4.431, 7.529], [-5.063, 4.431, 7.529], [-3.025, 10.318, 8.31], [-1.2, 4.106, 8.31], [3.174, 5.622, 8.47], [-2.926, 5.622, 8.47], [0.301, 1.17, 8.656], [-1.525, 7.382, 8.656], [-5.173, 6.4, 8.691], [0.927, 6.4, 8.691], [-3.765, 8.162, 8.837], [-1.939, 1.95, 8.837], [-5.483, 9.692, 9.061], [-3.658, 3.48, 9.061], [0.202, 3.158, 9.784], [-1.623, 9.371, 9.784], [-0.773, 5.627, 10.046], [-6.869, 5.628, 10.037], [3.091, 5.308, 10.769], [-3.001, 5.322, 10.797], [-4.736, 6.856, 11.029], [1.369, 6.843, 10.976], [-3.315, 8.601, 11.156], [-1.498, 2.391, 11.155], [0.958, 1.418, 11.128], [-0.869, 7.621, 11.179], [-5.569, 9.39, 11.372], [-3.749, 3.17, 11.393], [0.618, 4.672, 11.527], [-5.46, 4.692, 11.497], [-3.412, 10.582, 12.293], [-1.6, 4.342, 12.335], [-2.53, 6.85, 12.513], [-0.681, 0.628, 12.45], [-4.726, 6.478, 13.387], [1.345, 6.485, 13.257], [-6.475, 7.927, 13.346], [-0.426, 7.937, 13.445], [-4.971, 9.502, 13.809], [-3.133, 3.223, 13.847], [-2.618, 8.836, 13.685], [-0.762, 2.53, 13.706], [0.747, 4.225, 13.699], [-5.325, 4.221, 13.633], [-0.97, 5.823, 14.068], [-7.05, 5.808, 14.06], [2.972, 5.405, 14.304], [-3.107, 5.323, 14.355], [-1.296, 3.928, 16.333], [1.17, 6.886, 16.134], [-2.637, 7.321, 16.279], [-6.531, 8.023, 16.159], [-4.832, 4.242, 16.395], [-3.949, 10.748, 16.664], [-0.871, 1.142, 19.375], [1.296, 4.188, 19.415], [-2.124, 5.216, 19.551], [-5.513, 6.18, 19.479], [0.05, 8.294, 19.479], [-3.298, 9.15, 19.653], [-1.49, 3.076, 22.475], [0.647, 6.182, 22.475], [-2.707, 7.217, 22.475], [-6.061, 8.252, 22.475], [-4.845, 4.111, 22.475], [-3.924, 11.359, 22.475], [-0.882, 1.005, 25.451], [1.255, 4.111, 25.451], [-2.099, 5.146, 25.451], [-5.453, 6.182, 25.451], [0.039, 8.252, 25.451], [-3.316, 9.288, 25.451]]}, "work_of_adhesion_is_capped": "The calculated work to part is larger than the metal's own work of cohesion, so the work of adhesion is the latter. The work to part is the interface's, and a margin of under about 0.1 J/m² doesn't settle which would break first.", "notes_on_the_results": {"warnings": ["The first layer's atoms have moved sideways against one another by 0.6 Å in rms, so that layer has turned or rearranged under the rest of the film, and the results are for that structure. In PET-MAD this placing takes 1.27 J/m² to part, against a median of 1.25 for all 16."]}, "run_times": ["search of a film's placings with PET-MAD (88 atoms): 63 s on 16 vCPUs (AMD EPYC).", "r²SCAN+rVV10 relaxation of a slab, 5 runs (24 to 88 atoms): 20 to 200 s each on 16 vCPUs (AMD EPYC)."]}